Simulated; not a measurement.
{"formula": "Au10Zn2Bi", "space_group": "Fmmm", "property": "orbital make-up of the electronic states", "method": {"name": "r²SCAN, with Löwdin's projections of the states", "program": "our DFT code", "known_error": "In our tests on 61 crystals, our DFT code and VASP agreed within 0.05 eV on a centre and 1 point on a share nine times in ten, but another choice of orbitals often changes a share by 10 to 60% of itself, and typically moves a centre by 0.1 eV, or by 0.3 for an early metal's d and 0.7 for a metal's p."}, "notes": ["Our DFT code projects the states on free atoms' orbitals, made orthogonal by Löwdin's method, and our own script averages over energy, so counts and shares are approximate.", "A shell's centre is the mean energy of the middle 80% of its filled states, over all its element's atoms, and its marks are the means around their 10% and 90% points. Its count includes its share of the bonds, so a formally empty shell has one too.", "In our tests against measurement (in arXiv:1505.05245 and arXiv:2007.11150), r²SCAN put the d states of Zn and Cd 1.6 to 3.2 eV too high.", "Energies are from the Fermi level, and states are counted down to −12 eV, or −17 for Zn 3d, Bi 6s and Bi 6p. A shell may have gaps between its marks, so its centre is a mean and needn't be a level. Weight in a distant band can pull a mark far out, and the centre too.", "Densities of states are of both spins, and are converged to about 5%, except beside narrow peaks and in dips. Those at the Fermi level are averaged over about 0.1 eV, so beside a steep edge they take in its tail.", "These states are calculated without spin–orbit coupling, which would split Au 5d and Bi 6p."], "caution": "Some of these results are doubtful; see the notes after them.", "values": {"filled_shells": {"Au 5d": {"electrons_per_atom": 9.8, "centre_eV": -4.32, "lower_mark_eV": -6.2, "upper_mark_eV": -2.5}, "Zn 3d": {"electrons_per_atom": 10.0, "centre_eV": -7.73, "lower_mark_eV": -8.1, "upper_mark_eV": -6.6}, "Bi 6s": {"electrons_per_atom": 2.0, "centre_eV": -11.13, "lower_mark_eV": -11.8, "upper_mark_eV": -5.1}, "Bi 6p": {"electrons_per_atom": 3.3, "centre_eV": -3.23, "lower_mark_eV": -6.8, "upper_mark_eV": -0.3}}, "states_at_the_fermi_level_per_eV_per_atom": 0.31, "mean_states_per_eV_per_atom_in_ranges_from_the_fermi_level": {"−1.5 to 0 eV": 0.34, "−0.3 to 0 eV": 0.34, "0 to 0.3 eV": 0.31, "0 to 1.5 eV": 0.25}, "shares_at_the_fermi_level_percent": {"Bi 6p": 24, "Au 5d": 21, "the rest": 54}, "states_at_the_fermi_level_per_eV_per_atom_of_its_element": {"Au 5d": 0.085, "Zn 3d": 0.006, "Bi 6s": 0.008, "Bi 6p": 0.99}}, "structure": {"cell": {"a": 5.611, "b": 12.748, "c": 13.426}, "sites": [["Au", "8d", 0.25, 0, 0.25], ["Au", "16m", 0, 0.1122, 0.3958], ["Au", "16m", 0, 0.176, 0.1635], ["Zn", "8e", 0.25, 0.25, 0], ["Bi", "4a", 0, 0, 0]], "relaxed_in": "r²SCAN", "starting_structure": "a calculated one from the Alexandria database"}, "ground_state": {"method": "r²SCAN", "program": "our DFT code", "energy_above_hull_meV_per_atom": 68, "magnetic_order": "none"}, "notes_on_the_results": {"notes": ["Within 1.5 eV of the Fermi level the density of states, per eV and atom and averaged over about 0.1 eV, is highest (0.39) at −0.35 eV. Within 1.5 eV of the Fermi level it is lowest (0.17) at +1.20 eV.", "The rest of the states lies in shells that aren't named, such as most elements' outer s, or in no orbital, as between the atoms. At the Fermi level it is so large that the named shells are a poor description. Most metals' empty p shells aren't projected on, so their neighbours' counts and shares take in part of that weight."]}, "run_times": {"this_property": ["Our DFT code, r²SCAN single point with density of states (13 atoms, 8×8×8 k-mesh, 14×14×14 k-mesh for the density of states): 2.2 min on 16 vCPUs (Intel Xeon)."]}}